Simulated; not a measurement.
{"formula": "K3NpBr6", "space_group": "P2_1/c", "property": "magnetic ordering temperature, exchange couplings and magnons", "method": {"name": "r²SCAN+U (U = 1 eV on Np) fit to collinear orders' energies, with a classical Monte Carlo", "program": "The DFT code and UppASD 6.0.2", "known_error": "Our tests had too few crystals with such spins to give its error."}, "notes": ["These values belong to the calculated collinear order, which may well not be the real one, and another order would have others.", "The couplings are from the energies of collinear orders, with the relaxed crystal held. 13 runs were made, in cells of up to 40 atoms. The k-meshes have 8 to 18 points.", "The remaining notes are on the crystal's structure and ground state.", "The ground state's moments on neptunium are the spins alone, without the orbital moments that spin–orbit coupling brings. The real moments on neptunium, and their order, may be quite different, or they may vanish.", "With spin–orbit coupling a gap in r²SCAN+U is usually too narrow, so it needn't be nearer the real one than the gap without.", "r²SCAN+U can choose the wrong magnetic order, or give one to a crystal that really has none."], "caution": "Some of these results are doubtful; see the notes after them.", "values": {"curie_temperature_K": null}, "structure": {"cell": {"a": 7.756, "b": 8.49, "c": 13.593, "beta": 123.46}, "sites": [["K", "2a", 0, 0, 0], ["K", "4e", 0.2111, 0.0874, 0.7466], ["Np", "2d", 0.5, 0, 0.5], ["Br", "4e", 0.1325, 0.1782, 0.4348], ["Br", "4e", 0.261, 0.7088, 0.425], ["Br", "4e", 0.405, 0.0603, 0.2642]], "relaxed_in": "r²SCAN+U (U = 1 eV on Np)", "starting_structure": "a calculated one from the Alexandria database"}, "ground_state": {"method": "r²SCAN+U", "program": "dft", "energy_above_hull_meV_per_atom": 22, "magnetic_order": "ferromagnetic", "kind_of_order_is_decided_in_this_method": false}, "notes_on_the_results": {"notes": ["The fit is too poor for any of the figures below to be given as a value. Such a misfit comes from couplings of more than two spins, from orbitals that are filled differently in different orders, or from longer couplings than could be fitted.", "They are fitted to E = −Σ J e·e over pairs of unit vectors, so a positive J favours parallel spins. There are 4 couplings, out to 8.5 Å, which take in those of longer bonds. Of the couplings, 1 is too small to tell from none, and taken as none. The fit misses the energies by 0.00 meV per spin, where those energies span 0.03 meV per spin. The spins are Np 4.0 μB, by the orders' net moments. Spin–orbit coupling is left out, and the functional describes the f moments of Np badly, so what follows may be far from the truth.", "No coupling reaches 0.01 meV, so its spins are as good as free, and there are no values.", "The remaining notes are on the crystal's structure and ground state.", "The magnetic order is undecided, since the lowest states are too close to rank with confidence. The spins lie 7.8 Å or more apart and hardly couple, so they would be paramagnetic at all but the lowest temperatures."]}, "run_times": {"this_property": ["r²SCAN+U single point, 13 runs (spin-polarised): from 15 s (20 atoms, 18 k-points) to 98 s (40 atoms, 8 k-points) on 16 vCPUs, summing to 11 min."]}}